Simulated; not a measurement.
{"formula": "HfFe4Al", "space_group": "F-43m", "property": "magnetic moments under pressure", "method": {"name": "r²SCAN, from cells of slightly less and more volume with the shape and atoms relaxed, at 0 K", "program": "dft", "known_error": "In our tests of r²SCAN on three strongly magnetic metals, the net moment's fall with pressure was within 12% of the measured one in two of them, but three times too small in YFe₂, and in 29 crystals whose d ln m/d ln V was 1 or more, another meta-GGA found no magnetic order in half, and typically differed by a factor of two in the rest."}, "notes": ["The values leave out spin–orbit coupling.", "The remaining notes are on the crystal's structure and ground state.", "r²SCAN puts the magnetic metals Cr, Fe and Co too low in energy beside many of their compounds, so one that has been made can seem unstable, most of all where that element is among its competing phases.", "r²SCAN can give a metal moments that are too large, or that the real one lacks, and can choose the wrong order."], "structure": {"cell": {"a": 6.846}, "sites": [["Hf", "4a", 0, 0, 0], ["Fe", "16e", 0.6245, 0.6245, 0.6245], ["Al", "4c", 0.25, 0.25, 0.25]], "relaxed_in": "r²SCAN", "starting_structure": "a calculated one from the Alexandria database"}, "values": {"log_moment_slope_with_log_volume": 1.52, "hydrostatic_bulk_modulus_GPa": 137}, "ground_state": {"method": "r²SCAN", "program": "dft", "energy_above_hull_meV_per_atom": 45, "magnetic_order": "ferrimagnetic"}, "notes_on_the_results": {"notes": ["With 2% less and more volume (steps of 0.02 in ln V), and the shape and atoms relaxed, in the same magnetic order, the pressure changes by +2.99 and −2.51 GPa, which is a bulk modulus of 137 GPa.", "The integral of the spin density's size, which is 1.78 μB per atom, changes by −2.80% when squeezed and by +3.26% when stretched, so d ln m/d ln V is 1.52. The net moment changes by −0.200 and +0.235 μB per formula unit."]}, "run_times": {"this_property": ["r²SCAN relaxation in a fixed cell, 3 runs (6 atoms, 10×10×10 k-mesh, spin-polarised, 3 steps): 11 to 13 s each on 16 vCPUs (AMD EPYC), summing to 36 s."]}}